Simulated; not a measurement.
{"formula": "KNaGe2Cl6", "space_group": "C2/c", "property": "effective masses", "method": {"name": "r²SCAN+rVV10 without spin–orbit coupling or phonons, as the bare bands' conductivity masses, averaged over each edge's carriers at 300 K", "program": "The DFT code and BoltzTraP2 26.3.1", "known_error": "In our tests against HSE06 with spin–orbit coupling, r²SCAN's mean masses were 8% off for the electrons of 12 semiconductors and 13% off for the holes of nine, which were mostly too light."}, "notes": ["A carrier's mass is the harmonic mean over directions.", "The distance to the next band is the least at one k-point, among the states within 0.1 eV of the edge.", "Values are capped at 50 mₑ. A heavier mass is only rough, and the interpolation's noise can make it far too light.", "Coordinates of k are in the reciprocal axes of the conventional cell.", "The remaining notes are on the crystal's structure and ground state.", "The gap of a halide in r²SCAN+rVV10 is typically 25 to 35% too narrow, by our tests."], "caution": "The crystal's structure or ground state is in some doubt; see the notes after the results.", "structure": {"cell": {"a": 10.464, "b": 13.181, "c": 9.632, "beta": 119.25}, "sites": [["K", "4e", 0, 0.007, 0.25], ["Na", "4e", 0, 0.713, 0.25], ["Ge", "8f", 0.1933, 0.3023, 0.2883], ["Cl", "8f", 0.0643, 0.1455, 0.5374], ["Cl", "8f", 0.2145, 0.3599, 0.0728], ["Cl", "8f", 0.2779, 0.1363, 0.299]], "relaxed_in": "r²SCAN+rVV10", "starting_structure": "a calculated one from the Alexandria database"}, "values": {"electron_mass_mₑ": 1.6, "electron_masses_by_direction_mₑ": {"at 8° from the normal to the bc plane": 1.1, "along b": 1.5, "at 8° from c": 3.5}, "electron_density_of_states_mass_mₑ": 2.6, "effective_density_of_conduction_states_at_300_K_per_cm3": 1.1e+20, "conduction_bottom_at": "near k = (0.13, 1, −0.21)", "distance_to_the_next_conduction_band_eV": 0.0, "hole_mass_mₑ": 2.3, "hole_masses_by_direction_mₑ": {"at 5° from a": 0.88, "at 5° from the normal to the ab plane": 6.2, "along b": "over 50"}, "hole_density_of_states_mass_mₑ": 4.8, "effective_density_of_valence_states_at_300_K_per_cm3": 2.7e+20, "valence_top_at": "zone-boundary point k = (0, 1, 0)", "distance_to_the_next_valence_band_eV": 0.0}, "ground_state": {"method": "r²SCAN+rVV10", "program": "dft", "energy_above_hull_meV_per_atom": 40, "magnetic_order": "none"}, "notes_on_the_results": {"notes": ["The conduction band comes within 0.02 eV of its bottom at the zone-boundary point k = (0, 1, 0) too.", "Holes, whose edge lies at the zone-boundary point k = (0, 1, 0): 0.88 mₑ at 5° from a, 6.21 at 5° from the normal to the ab plane and 120 along b, with a harmonic mean of 2.29. Their density-of-states mass, with all bands and valleys, is 4.84 mₑ. At the edge's own wavevector, the next band lies 0.16 eV lower. Among the states within 0.1 eV of the edge, that vertical distance falls to zero.", "The remaining notes are on the crystal's structure and ground state.", "The crystal's relaxation moved far from the starting structure."]}, "run_times": {"this_property": ["r²SCAN+rVV10 single point with band energies, 6 runs (20 atoms, 3×3×3 k-mesh): from 10 s (bands at 1 k-point) to 59 s (bands at 249 k-points) on 16 vCPUs (Intel Xeon), summing to 3.4 min.", "BoltzTraP2, band interpolation and Boltzmann transport (20 atoms, 8 bands, 476 irreducible k-points): 3 s on 4 vCPUs (AMD EPYC).", "Together these used 54 vCPU-minutes."]}}